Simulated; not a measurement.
{"film": "amorphous In–Si oxide (In:Si = 5:1)", "atoms_in_a_cell": {"In": 50, "Si": 10, "O": 95}, "method": "Plane-wave PAW calculations in our DFT code, on periodic amorphous cells of 52 to 72 metal atoms, which a learned potential quenched and r²SCAN relaxed. The other methods are single points there, and the nuclei are at rest. DD-PBE0 has 1/ε∞ of exact exchange, and HISS is a double range-separated hybrid. DD-RSH-CAM has Thomas and Fermi's range here, counting any filled outer d shells, which isn't fitted to ε(q) as the published method's is. In the gaps that share is 0.274 and that range 1.26 Å⁻¹, while for ε∞ DD-PBE0's share is 1.11 over r²SCAN's ε∞ of the cell. The structures are from the one k-point (¼, ¼, ¼), and the levels and masses from a 2×2×2 mesh that includes Γ. Permittivities are by perturbation theory, with the field on a shifted 2×2×2 mesh in r²SCAN, and at that one k-point in DD-PBE0, which lowered a hybrid's ε∞ by 1% in a cell of InGaZnO₄. The middle of the smooth cutoff is at 540 eV, or 510 in the hybrids and 570 in TASK, and the ageing's trials were at 330.", "film's_making": "The film is modelled by 6 cubic and periodic cells of 155 atoms, with no surface and no hydrogen of their own. They're fully oxidised (In at +3, Si at +4), so no cation dopes them, and they have no carriers. A learned potential cooled each from a melt, at 30 K/ps from 1,900 to 700 K, at no pressure. Its cations began mixed at random, and cells so small can't show whether they would separate. r²SCAN relaxed the cells to zero pressure, though a cube keeps a shear stress, mostly of 1 to 2 GPa, and aged them: it put a vacancy (neutral, and +2) or a proton at each O, or a hydride beside each metal atom, relaxed, undid that and relaxed again, and kept forms that were over 0.04 eV lower with no O–O or metal–metal bond. A wider search can still find lower ones. A sputtered or ALD film isn't made so, and its structure may differ.", "definitions": "The gap is from the highest filled level to the lowest empty one. The former is a localised tail state, so it isn't a Tauc gap. An edge's zero is the electrostatic potential within 0.5 Å of the O nuclei, less the free atom's, as a mean. It depends on the PAW datasets, so only changes between films in one method mean anything. Those aren't band offsets, since the zero moves with O's neighbours, as a core level does. The mass is the mean of three at the conduction band's minimum, with no carriers. The ions' part is harmonic and at fixed strain, and one soft mode can raise it greatly, so a film's is its cells' median. A metal atom is bonded to each O within 2.65 Å for In and 2.15 Å for Si. The number of atoms that a state is spread over is the inverse of the sum of their shares' squares. Bragg strength is the mean of the three largest |⟨exp(ik·r)⟩|², and crystal-like atoms are counted by Steinhardt's q₆, each for the more ordered of the cations and the anions. A cell that passed 0.35 or 25% was dropped.", "known_errors": "The following tests are of the same methods in amorphous In–Ga–Zn oxides, and not in this film. In one cell of InGaZnO₄, Γ alone gave gaps within 0.05 eV (1.1%) of this mesh's in r²SCAN, TASK, HSE06, PBE0, DD-RSH-CAM and G₀W₀, and finer meshes raised r²SCAN's ε∞ by 0.4%. G₀W₀'s gap there, at Γ, was 21% wider from HSE06 than from r²SCAN. Before any ageing, eight cells of InGaZnO₄ that were three times as large had mean gaps at Γ 11 ± 4% narrower in r²SCAN and 7 ± 2% in HSE06 than eight of 168 atoms (with standard errors). So the gap isn't converged in size, probably since a larger cell holds a deeper tail state. In r²SCAN those cells were 1.3 ± 0.8% denser, and their mean bonds 0.1 to 0.2% longer. For ten cells drawn at random across the films, r²SCAN in VASP (at 600 eV, with its own PAW datasets) gave gaps at Γ 1.2 to 2.7% narrower than our DFT code's, and pressures of 0.8 to 1.1 GPa, which our DFT code's stiffnesses turn into 0.8 to 1.2% more volume. With harder datasets, at 750 eV and Γ alone, one of them had −0.6 GPa.", "lab_check": "Measured amorphous oxides with Sn, Si or Mg were compared with the nearest of our films, or with a mean of two. Films with W, Al, Hf or any other added cation weren't checked, nor were any masses, edges or permittivities. Four densities, of In–Si and In–Sn oxides, were 7.2% off in r²SCAN (root mean square), and their changes by 60% of the measured ones, which misses our bars of 5 and 50%. In–Si's three were 5 to 9% too high and In–Sn's 4% too low, but they were measured in different ways. With no bar set, ours were 16 and 21% denser than an ALD Sn–Zn oxide and SnO₂ from solution. The peaks of nine In–O, Sn–O and Zn–O bond lengths were 0.8% off (root mean square), within our bar of 2%. Against six measured gaps of oxides with Sn or Mg, HSE06's were 17 to 45% too narrow (31% on average), which misses our bar of 15%, r²SCAN's 63% and TASK's 36%, while DD-RSH-CAM's were on average 18% too wide. HISS's and DD-PBE0's were 12 and 15% off, either way (root mean squares). No method gave the changes from film to film better than guessing none, though the papers' ways of reading a gap differ by about as much as their films do. A measured gap is an extrapolated onset, which leaves out the tail states that set these.", "cell": 6, "structure_in_r²SCAN": {"cube's_side_Å": 12.6234, "positions_Å": ["In 0.772 4.990 2.481", "In 10.313 10.813 4.429", "In 12.224 11.932 1.631", "In 2.770 7.380 4.343", "In 3.478 1.795 9.126", "In 7.423 2.484 2.983", "In 8.665 3.495 11.249", "In 5.801 5.065 5.416", "In 3.506 7.599 10.484", "In 1.232 5.807 8.754", "In 9.214 6.958 11.040", "In 3.185 6.935 1.100", "In 8.403 4.703 7.920", "In 5.183 3.488 11.504", "In 0.416 12.179 10.382", "In 5.560 11.608 7.747", "In 0.623 9.137 9.446", "In 12.287 3.972 6.169", "In 1.840 4.261 11.605", "In 7.051 11.957 3.404", "In 1.079 11.186 4.271", "In 3.498 12.488 2.511", "In 0.014 8.790 6.003", "In 1.567 1.808 4.394", "In 10.695 1.490 3.451", "In 8.224 0.716 6.345", "In 2.134 11.904 7.291", "In 2.054 10.139 12.458", "In 4.396 11.132 10.460", "In 2.171 1.201 12.369", "In 8.281 7.572 5.173", "In 6.675 7.553 8.326", "In 10.666 6.877 7.812", "In 7.946 10.128 10.284", "In 8.559 9.667 1.369", "In 3.694 3.207 2.227", "In 3.169 8.743 7.268", "In 4.637 5.183 8.870", "In 10.829 10.735 8.195", "In 12.310 8.608 2.116", "In 6.662 1.606 9.377", "In 4.865 1.365 5.721", "In 11.609 0.639 6.294", "In 10.842 10.053 11.839", "In 6.027 8.181 2.973", "In 8.946 6.447 1.804", "In 11.508 1.925 12.359", "In 9.777 0.796 9.719", "In 7.725 0.303 12.304", "In 6.397 6.855 12.022", "Si 11.310 4.922 0.209", "Si 11.032 6.345 4.270", "Si 3.113 4.353 6.122", "Si 6.269 4.792 1.932", "Si 5.365 10.882 0.899", "Si 8.071 9.972 6.797", "Si 9.152 4.151 5.071", "Si 0.269 7.221 11.870", "Si 4.492 10.382 4.794", "Si 0.226 2.360 9.119", "O 11.874 8.103 0.104", "O 3.761 10.672 0.935", "O 10.224 6.091 0.205", "O 11.743 1.637 10.102", "O 9.254 3.005 3.923", "O 10.780 10.180 1.319", "O 0.547 11.138 8.579", "O 7.875 4.487 1.951", "O 4.002 7.783 2.784", "O 3.736 1.543 3.951", "O 2.006 7.848 8.731", "O 3.630 1.449 1.134", "O 9.714 0.400 4.987", "O 6.788 1.119 4.540", "O 4.728 11.674 5.781", "O 6.335 9.637 1.331", "O 0.950 10.251 1.602", "O 12.295 5.607 7.483", "O 11.018 7.349 5.540", "O 2.672 4.901 0.978", "O 8.242 7.812 0.290", "O 7.410 11.401 6.460", "O 4.527 7.704 12.304", "O 5.269 5.447 10.847", "O 6.064 6.345 1.603", "O 0.266 10.152 11.224", "O 5.744 4.051 3.348", "O 3.241 10.850 3.840", "O 5.513 12.061 2.044", "O 3.264 2.668 11.153", "O 10.850 11.579 10.129", "O 9.457 1.525 11.702", "O 7.285 7.885 10.277", "O 6.433 1.107 7.305", "O 0.817 2.759 12.551", "O 11.627 4.314 1.653", "O 9.931 0.421 7.682", "O 11.704 8.729 7.946", "O 3.033 9.591 10.693", "O 12.193 5.226 4.360", "O 7.668 4.088 5.706", "O 3.630 10.669 8.162", "O 4.922 0.296 9.494", "O 8.729 10.896 3.065", "O 2.510 12.085 11.284", "O 1.357 7.027 2.589", "O 8.681 6.742 7.066", "O 10.929 7.072 2.824", "O 11.730 12.117 3.656", "O 1.675 7.503 6.025", "O 9.682 5.782 9.321", "O 1.445 0.183 2.831", "O 3.591 5.524 5.063", "O 5.108 3.131 9.251", "O 7.784 0.881 1.781", "O 11.006 1.075 1.540", "O 6.088 10.310 9.337", "O 5.846 11.523 12.096", "O 0.131 5.611 12.304", "O 1.768 3.523 5.817", "O 5.383 3.830 0.949", "O 4.582 7.431 8.599", "O 1.639 10.180 6.128", "O 9.109 9.497 5.626", "O 8.838 10.047 8.231", "O 6.427 6.825 4.623", "O 1.849 3.391 3.080", "O 12.593 7.222 10.284", "O 7.901 5.331 11.658", "O 1.786 7.708 12.252", "O 6.835 2.222 11.485", "O 1.047 0.227 5.731", "O 5.904 10.132 4.011", "O 3.391 1.005 7.205", "O 10.756 3.828 11.785", "O 9.491 5.615 4.330", "O 4.135 8.924 5.448", "O 6.366 5.490 7.670", "O 12.278 2.337 7.599", "O 0.136 0.138 12.376", "O 6.903 8.856 6.770", "O 8.222 8.022 3.027", "O 4.529 3.480 6.118", "O 2.943 4.945 7.638", "O 12.258 9.524 4.053", "O 10.096 4.024 6.376", "O 8.405 2.953 9.148", "O 7.868 12.565 10.048", "O 8.643 10.900 12.203", "O 0.764 3.796 9.624", "O 12.056 2.243 4.844", "O 1.439 1.232 9.268", "O 2.655 5.657 10.292", "O 9.819 8.894 10.507", "O 11.415 11.084 6.259"], "greatest_shear_stress_from_being_held_cubic_GPa": 1.6}, "network_in_r²SCAN": {"percent_of_atoms_by_their_number_of_bonds": {"In": {"5": 32, "6": 66, "7": 2}, "Si": {"4": 100}, "O": {"2": 1, "3": 56, "4": 43}}, "bonds'_quartiles_Å": {"In–O": [2.108, 2.18, 2.265], "Si–O": [1.615, 1.634, 1.644]}, "percent_of_linked_polyhedra_that_share": {"a corner": 72, "an edge": 28, "a face": 1}, "radius_of_a_cell's_widest_void_to_the_nuclei_Å": 2.4, "Bragg_strength": 0.19, "percent_of_crystal-like_atoms": 5, "mean_Bader_charges_e": {"In": 1.96, "Si": 3.31, "O": -1.38}}, "edge_states_in_HSE06": {"highest_filled": {"atoms_that_it_is_spread_over": 4, "percent_on": {"In": 4, "Si": 0, "O": 96}}, "lowest_empty": {"atoms_that_it_is_spread_over": 130, "percent_on": {"In": 45, "Si": 2, "O": 53}}}, "warnings_on_these_values": ["permittivities: soft_polar_mode", "DD-PBE0's ε∞: coarse_field_mesh"], "values": {"gap, in eV": {"r²SCAN": 1.28, "TASK": 2.23, "HSE06": 2.31, "HISS": 3.28, "DD-PBE0": 3.24, "DD-RSH-CAM": 3.99}, "valence edge against a reference at the O atoms, in eV": {"r²SCAN": -10.21, "TASK": -10.75, "HSE06": -10.98, "HISS": -12.05, "DD-PBE0": -11.56, "DD-RSH-CAM": -12.34}, "conduction edge against a reference at the O atoms, in eV": {"r²SCAN": -8.93, "TASK": -8.52, "HSE06": -8.67, "HISS": -8.76, "DD-PBE0": -8.33, "DD-RSH-CAM": -8.35}, "electron's effective mass, in m₀": {"r²SCAN": 0.243, "TASK": 0.291, "HSE06": 0.258}, "optical permittivity ε∞": {"r²SCAN": 4.08, "DD-PBE0": 3.7}, "ions' part of the static permittivity": {"r²SCAN": 10.0}, "density, in g/cm³": {"r²SCAN": 6.23}, "mean In–O bond, in Å": {"r²SCAN": 2.196}, "mean Si–O bond, in Å": {"r²SCAN": 1.634}, "mean number of bonds of In": {"r²SCAN": 5.7}, "mean number of bonds of Si": {"r²SCAN": 4.0}, "mean number of bonds of O": {"r²SCAN": 3.42}}, "ageing_in_r²SCAN": {"trials": 883, "distinct_lower_forms_found,_summed_over_their_rounds": 3, "lower_forms_taken": 2, "each_cell's_fall_in_energy_eV": [0.2], "like_trials_afterwards_at_random_sites": 24, "falls_of_over_0.04_eV_in_those": []}, "note_on_the_runs": "A run of the ageing, or of its test, holds up to about 50 relaxations, of which only the longest gives the steps and atoms below. A figure in a warning there is one run's.", "run_times": ["anneals by molecular dynamics, and relaxations with a learned potential, and not DFT, 3 runs (155 atoms): 42 to 335 s each on one shared H100.", "r²SCAN relaxation of the atoms and the volume, in our DFT code, 3 runs (155 atoms): 83 to 170 s each on 16 vCPUs (Intel Xeon).", "rough r²SCAN relaxations that age the cell, in our DFT code, 295 runs (154 to 156 atoms): 157 to 2,658 s each on 8 vCPUs (AMD EPYC, Intel Xeon).", "r²SCAN relaxations of the ageing's lower forms, in our DFT code, 2 runs (155 atoms): 35 to 75 s each on 16 vCPUs (AMD EPYC, Intel Xeon).", "permittivities by perturbation theory, in r²SCAN and then DD-PBE0, in our DFT code (155 atoms): 74 s on one H100.", "single points in r²SCAN, TASK, HSE06, HISS, DD-PBE0, DD-RSH-CAM, with the search for lower states, in our DFT code (155 atoms): 150 s on one H100.", "effective masses by perturbation theory, in r²SCAN, TASK and HSE06, in our DFT code (155 atoms): 21 s on one H100.", "r²SCAN relaxations that test the cell's ageing, in our DFT code (155 atoms): 2,816 s on 16 vCPUs (Intel Xeon)."]}